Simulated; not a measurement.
{"formula": "AgInTe2", "space_group": "I-42d", "property": "relaxed structure and ground state", "method": {"name": "PBE", "program": "VASP 6.6.1", "in_general": "The crystal is relaxed with density functional theory in VASP, a plane-wave PAW code, using PBE, a GGA functional, with spin. DFT starts from a learned potential's guess (PET-MAD or PET-OMat) where that lies near the starting structure, and from the starting structure too where the guess goes far. A few collinear magnetic orders are tried wherever a moment survives, and the relaxation keeps the starting symmetry unless such an order lowers it. All this is at 0 K, for perfectly ordered crystals, without zero-point energy, spin–orbit coupling, a Hubbard U or long-range dispersion forces. VASP gives the energies, forces and stresses, and our own optimiser moves the atoms and the cell, with the stress corrected for the finite cutoff."}, "values": {"volume_Å3_per_atom": 35.02, "density_g_per_cm3": 5.66, "formation_energy_eV_per_atom": -0.289, "band_gap_eV": 0.0, "magnetic_order": "none"}, "structure": {"cell": {"a": 6.567, "c": 12.993}, "sites": [["Ag", "4a", 0, 0, 0], ["In", "4b", 0, 0, 0.5], ["Te", "8d", 0.2443, 0.25, 0.125]], "relaxed_in": "PBE", "starting_structure": "a measured one from the Crystallography Open Database", "before_relaxation": {"space_group": "I-42d", "cell": {"a": 6.467, "c": 12.633}, "sites": [["Ag", "4a", 0, 0, 0], ["In", "4b", 0, 0, 0.5], ["Te", "8d", 0.2618, 0.25, 0.125]]}}, "measured": ["Measured at an unlisted temperature: a = 6.467 Å and c = 12.633 Å (Kasiviswanathan et al., Journal of Materials Science Letters, 1986; COD 1509412). The relaxed volume is 6.1% larger. In the measured cell, the relaxed fractional coordinates put every atom within 0.12 Å of its measured place."], "notes_on_the_results": {"notes": ["Relaxed AgInTe₂: space group I-42d, 8 atoms in the primitive cell, 35.02 Å³ per atom, 5.66 g/cm³", "Neighbours: Ag has 4 Te at 2.81 Å [AgTe₄ tetrahedron]. In has 4 Te at 2.86 Å [InTe₄ tetrahedron]. Te has 2 Ag at 2.81 Å and 2 In at 2.86 Å.", "Formation energy: −0.289 eV per atom, from fcc Ag (space group Fm-3m), tetragonal In (space group I4/mmm) and trigonal Te (space group P3_121).", "Magnetism: no moments. No lower state came from starting with parallel spins.", "Band gap (PBE): none, or under 0.05 eV, as the valence and conduction bands touch or nearly do. The density of states at the Fermi level, averaged over about 0.1 eV, is under 0.02 per eV per atom."]}, "run_times": {"this_calculation": ["VASP, PBE single point, 3 runs (8 atoms, light settings): from 42 s (16 k-points, spin-polarised) to 87 s (5×5×5 k-mesh, spin-polarised) on 16 vCPUs, summing to 3.1 min.", "The learned potential PET-OMat, finite-difference Hessian to precondition DFT's relaxation, 3 runs (8 atoms): 9 to 12 s each on 4 vCPUs (AMD EPYC), summing to 31 s.", "VASP, PBE relaxation, 3 runs (8 atoms, 3 steps): from 73 s (32 k-points) to 2.7 min (75 k-points) on 16 vCPUs (AMD EPYC), summing to 6.0 min.", "VASP, PBE single point with band energies (8 atoms, 144 k-points, bands at 210 k-points): 4.3 min on 16 vCPUs (Intel Xeon).", "Together these used 3.6 vCPU-hours."]}}